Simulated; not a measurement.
{"formula": "Ba2AgIn4Ga3", "space_group": "P-4m2", "property": "relaxed structure and formation energy", "method": {"name": "r²SCAN", "program": "dft", "known_error": "On alloys and other crystals with few anions or none in our tests, it missed measured formation enthalpies by 0.05 eV per atom and volumes by 1.5% on average. Its competing phases and elements may have used any of our builds. Put on one zero, their energies agreed within 0.13 meV per atom in nine of ten, but about one magnetic run in fifty ended in another state."}, "notes": ["A learned potential took the relaxation's first steps, and DFT finished it. No distortion of lower symmetry was looked for, except any that an order of spins or orbitals brings, so the crystal may be unstable against one.", "The hull is built from a list of measured and predicted phases of these elements, in the same method. Most of those were relaxed by a learned potential and then loosely by DFT, which in a few left the potential's cell as it was.", "In our tests the cohesive energies of 22 transition metals missed by 0.4 eV per atom on average, and a compound carries its elements' errors in proportion.", "The states at the Fermi level are averaged over about 0.1 eV.", "A label such as In1 counts that element's sites, in the structure's order.", "The formation energy is relative to bcc Ba, fcc Ag, tetragonal In and α-Ga.", "Our list of phases has no other structure of this formula, so none was compared."], "values": {"formation_energy_eV_per_atom": -0.462, "energy_above_hull_meV_per_atom": 28, "cohesive_energy_eV_per_atom": 2.97, "band_gap_eV": 0.0, "states_at_fermi_level_per_eV_per_atom": 0.3, "unenhanced_sommerfeld_coefficient_mJ_per_K2_per_mol_of_atoms": 0.71, "density_g_per_cm3": 6.62, "volume_Å3_per_atom": 26.37, "magnetic_order": "none", "dimensions_of_bonding": 3, "is_polar": false, "nearest_neighbours_Å": {"In–Ga": 2.74, "Ag–In": 2.8, "Ba–Ga": 3.63}, "neighbours": {"Ba": "6 Ga (4 at 3.63 and 2 at 3.73 Å), 8 In (4 at 3.66 and 4 at 3.77 Å) and 2 Ag at 3.73 Å", "Ag": "4 In at 2.80 Å, 4 Ga at 3.38 Å and 4 Ba at 3.73 Å", "In1 and In2": "4 Ga at 2.86 Å, 4 In at 3.38 Å and 4 Ba at 3.77 Å [distorted cuboctahedron]", "In3": "3 Ga (1 at 2.74 and 2 at 2.80 Å), 2 Ag at 2.80 Å and 4 Ba at 3.66 Å", "Ga1": "4 In at 2.80 Å, 4 Ag at 3.38 Å and 4 Ba at 3.73 Å [distorted cuboctahedron]", "Ga2": "5 In (1 at 2.74 and 4 at 2.86 Å) and 4 Ba at 3.63 Å"}, "lowest_mixture_of_other_formulas": [{"formula": "BaAgIn3", "space_group": "I4mm", "share_of_atoms": 0.5, "formation_energy_eV_per_atom": -0.47, "structure_is_from": "OQMD"}, {"formula": "BaGa4", "space_group": "I4/mmm", "share_of_atoms": 0.375, "formation_energy_eV_per_atom": -0.509, "structure_is_from": "the Materials Project"}, {"formula": "BaIn4", "space_group": "I4/mmm", "share_of_atoms": 0.125, "formation_energy_eV_per_atom": -0.513, "structure_is_from": "the Materials Project"}], "energy_above_that_mixture_meV_per_atom": 28}, "structure": {"cell": {"a": 4.776, "c": 11.559}, "sites": [["Ba", "2g", 0, 0.5, 0.2481], ["Ag", "1a", 0, 0, 0], ["In", "1c", 0.5, 0.5, 0.5], ["In", "1d", 0, 0, 0.5], ["In", "2g", 0, 0.5, 0.8736], ["Ga", "1b", 0.5, 0.5, 0], ["Ga", "2g", 0, 0.5, 0.6361]], "relaxed_in": "r²SCAN", "before_relaxation": {"source": "a calculated one from the Alexandria database", "space_group": "P-4m2", "cell": {"a": 4.813, "c": 11.722}, "sites": [["Ba", "2g", 0, 0.5, 0.2487], ["Ag", "1a", 0, 0, 0], ["In", "1c", 0.5, 0.5, 0.5], ["In", "1d", 0, 0, 0.5], ["In", "2g", 0, 0.5, 0.8717], ["Ga", "1b", 0.5, 0.5, 0], ["Ga", "2g", 0, 0.5, 0.6361]]}}, "notes_on_the_results": {"notes": ["No moments survive from a start with parallel spins."]}, "run_times": {"relaxation_and_ground_state": ["The learned potential PET-MAD, first guess at the structure, which DFT may not use (10 atoms): 12 s on 4 vCPUs (AMD EPYC).", "r²SCAN single point, 4 runs (10 atoms): from 10 s (128 k-points, light settings) to 23 s (384 k-points) on 4 vCPUs (AMD EPYC), summing to 73 s.", "r²SCAN relaxation, 2 runs (10 atoms, 5 steps): 10 s (144 k-points) and 17 s (384 k-points) on 16 vCPUs (AMD EPYC).", "r²SCAN single point with band energies (10 atoms, 192 k-points, bands at 104 k-points): 19 s on 16 vCPUs (AMD EPYC).", "Together these used 18 vCPU-minutes."]}}